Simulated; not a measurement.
{"material": "amorphous SiO₂/largely crystalline HfO₂ with an oxide layer of 50% Ag and 50% Ba", "family": "dipole layers between amorphous silica and largely crystalline hafnia", "design": {"dopant": "Ag", "codopant": "Ba", "share": 50}, "added_cations_1e14_per_cm2": {"Ag": 3.63, "Ba": 3.63}, "method": "Learned potentials made this structure. NEP89 quenched the two films, and PET-MAD relaxed them, and then, with every mass set to 25 u, melted the middle of the stack at 5000 K, held it at 3200 K for 4.5 ps, cooled it to 1400 K in 9 ps and then to 100 K, and relaxed it. r²SCAN at 500 eV (PAW, Γ point, dipole correction) then relaxed it for up to 12 steps, towards 0.12 eV/Å. Atoms tagged 0 stayed where the potentials put them, and those tagged 2 moved as one body. The undoped stacks' and crystalline oxides' values were calculated beforehand in the DFT code, with the same PAW files. A threshold shift is the vacuum step of a blank, which is the same stack with a layer of HfO₂, less this stack's.", "check_against_measurements": "This method missed its check: for six elements, differences between mean shifts were 0.32 V off, where 0.25 was allowed and predicting no change gives 0.44. That supports a large change's direction, and not its size. The other quantities are unchecked. No measured shift was compared for Ag. No measured shift was compared for Ba.", "limits": "There is no silicon channel, gate metal or fixed charge, and the layer was put at the interface by hand. The potentials have no explicit long-range electrostatics. PET-MAD's energies favour large dipoles more than r²SCAN's do, so it probably exaggerates differences between layers. The slab's free faces can set its gap. The melt's height is fixed by an assumed volume for each oxide, which the added thickness mostly repeats.", "note": "This is one small glass. Its step scatters from glass to glass by 0.6 to 1.2 V, depending on the layer, so only the mean of many is a prediction. A state's shares are as the DFT code divides it among the atoms, and another division would give other shares.", "zero_of_the_shifts": "The blank only adds HfO₂ to HfO₂, which should shift nothing, yet its vacuum step lies 0.26 ± 0.05 V from that of the stack with no layer, for an unknown cause. So the zero of these shifts is unsure by about that much, and those from the blank were mostly more negative than the measured ones.", "threshold_shift_of_all_cells_V": {"mean": -1.157, "standard_error": 0.089, "cells": 121, "mean_from_the_stack_with_no_layer": -0.899}, "r2SCAN": {"vacuum_step_hafnia_less_silica_eV": -0.884, "slab_gap_eV": 2.346, "highest_filled_state_shares": {"O": 0.4, "Si": 0.01, "Hf": 0.02, "Ag": 0.55, "Ba": 0.01}, "lowest_empty_state_shares": {"O": 0.37, "Si": 0.0, "Hf": 0.44, "Ag": 0.18, "Ba": 0.01}, "threshold_shift_V": -0.123, "largest_force_left_eV_per_angstrom": 0.165, "dopants": {"Ag": {"effective_coordination_number": 3.12, "oxygen_bond_angstrom": 2.233, "share_of_its_oxygens_on_Si": 0.69, "share_of_its_oxygens_on_Hf": 0.54}, "Ba": {"effective_coordination_number": 4.71, "oxygen_bond_angstrom": 2.62, "share_of_its_oxygens_on_Si": 0.55, "share_of_its_oxygens_on_Hf": 0.5}}, "Si_O_Si_bridges": 41, "oxygens_on_one_Si": 14, "O_O_bonds": 0}, "structure_from_the_learned_potentials": {"cell_angstrom": [10.5, 10.5, 29.0], "elements": "O Si O Si O O O O O O Si O Si O O O O Si O Si O O O Si O O Si O O O O Si Si Si O O Si O Si O O O O O O O Si Si Si O Si O Si Si O Si O O O O Si O Si Si O O O O O O Si O O Hf O O Hf Hf Hf Hf O Hf O O Hf O Hf Hf Hf Hf O Hf O O O Hf O O Hf Hf O O O O O O O O O O O Hf Hf O O O O O Hf O Hf Hf O Hf Hf O O O Hf O O O O O O O Hf O O O O O O O Ag Ag O O Ba Ba O O Ag O Ba O Ba Ag", "tags": "01110011101001001010010001100110000011100011000111010000011110111111101121121222211212222111122112211222212212121121222121121112222112111112121111111111111111", "positions_angstrom": [[3.092, 1.121, 7.534], [8.338, 6.689, 12.292], [5.324, 5.956, 9.684], [8.563, 9.045, 10.345], [2.183, 6.984, 5.743], [3.866, 6.94, 7.783], [1.766, 2.144, 9.55], [9.669, 8.54, 9.235], [2.611, 10.343, 11.993], [9.058, 6.115, 8.452], [2.968, 9.665, 10.575], [5.565, 9.463, 7.376], [1.804, 0.98, 8.499], [0.671, 3.947, 11.706], [3.583, 2.873, 5.72], [0.832, 9.074, 6.381], [8.865, 2.526, 10.469], [8.568, 6.41, 6.942], [2.003, 10.058, 9.336], [7.041, 9.083, 7.937], [3.903, 4.361, 8.017], [7.623, 5.939, 11.049], [1.005, 6.893, 8.054], [4.42, 4.039, 6.503], [9.868, 6.897, 6.052], [6.435, 9.919, 12.022], [5.715, 0.422, 10.938], [9.535, 0.22, 5.373], [8.294, 2.97, 8.002], [3.945, 9.077, 13.944], [4.497, 10.097, 10.215], [8.001, 0.454, 5.906], [0.483, 0.132, 6.108], [3.167, 1.306, 5.929], [6.786, 10.088, 5.168], [8.024, 4.979, 6.319], [1.98, 6.632, 10.996], [6.575, 3.796, 10.049], [10.134, 3.687, 15.456], [7.524, 7.674, 7.183], [7.779, 2.079, 5.727], [0.487, 0.898, 7.555], [7.155, 8.894, 9.53], [0.674, 4.41, 14.328], [7.997, 10.326, 7.435], [5.934, 3.531, 6.709], [3.774, 6.914, 6.139], [7.503, 2.585, 9.544], [2.937, 10.337, 13.622], [2.731, 8.046, 10.82], [7.532, 3.424, 6.651], [8.728, 4.486, 15.429], [3.947, 5.738, 8.89], [5.308, 9.598, 5.778], [4.627, 8.132, 5.427], [0.841, 7.464, 6.53], [4.285, 0.281, 5.361], [6.665, 1.187, 9.73], [9.006, 0.036, 10.577], [8.694, 8.169, 11.689], [9.208, 1.318, 11.532], [4.343, 5.45, 5.675], [10.255, 7.081, 9.083], [6.177, 5.184, 10.872], [5.313, 5.274, 12.228], [0.408, 6.584, 10.459], [0.149, 1.148, 12.228], [2.722, 5.612, 9.958], [7.434, 3.744, 13.004], [1.712, 0.873, 5.296], [0.525, 5.05, 12.825], [5.211, 1.714, 11.786], [3.722, 3.186, 21.825], [6.844, 5.256, 18.137], [7.839, 3.448, 18.126], [8.923, 8.432, 23.78], [7.068, 8.463, 17.748], [10.22, 3.181, 23.408], [2.308, 8.434, 22.307], [4.972, 3.182, 23.41], [6.443, 10.182, 22.018], [10.176, 0.466, 14.058], [3.802, 8.5, 20.022], [8.972, 6.681, 21.822], [9.074, 10.213, 19.656], [8.922, 1.434, 23.78], [10.22, 6.681, 23.408], [10.221, 10.181, 23.409], [7.557, 1.432, 22.304], [6.382, 2.097, 13.361], [6.498, 8.487, 15.844], [3.999, 3.206, 19.664], [8.266, 1.267, 12.834], [8.972, 10.181, 21.823], [3.674, 8.435, 23.783], [7.019, 4.92, 14.525], [7.351, 6.893, 13.579], [3.673, 4.938, 23.784], [2.307, 4.935, 22.308], [4.013, 6.514, 19.561], [5.239, 4.639, 19.242], [0.864, 4.932, 23.83], [3.673, 1.435, 23.782], [8.923, 4.933, 23.781], [1.195, 6.684, 22.019], [9.939, 2.099, 15.105], [8.973, 3.182, 21.822], [6.116, 8.431, 23.828], [6.48, 0.549, 14.688], [6.445, 3.181, 22.019], [3.467, 1.297, 14.054], [4.971, 10.181, 23.409], [6.986, 9.282, 14.008], [7.227, 8.906, 20.091], [6.116, 1.432, 23.831], [5.744, 3.272, 14.867], [1.194, 3.182, 22.021], [1.194, 10.184, 22.02], [7.558, 4.932, 22.304], [10.204, 1.447, 19.389], [2.307, 1.433, 22.308], [9.406, 6.491, 19.772], [2.922, 6.686, 17.993], [7.557, 8.432, 22.305], [5.222, 9.913, 20.06], [5.722, 7.054, 18.55], [3.351, 2.747, 17.878], [3.722, 10.183, 21.824], [4.971, 6.681, 23.408], [6.443, 6.681, 22.017], [3.723, 6.685, 21.824], [10.33, 4.764, 19.565], [10.03, 8.418, 19.784], [0.865, 8.432, 23.832], [7.798, 1.4, 20.227], [6.166, 5.401, 16.327], [9.028, 3.131, 19.666], [0.49, 3.694, 16.805], [2.801, 4.857, 20.227], [0.865, 1.431, 23.832], [8.307, 6.755, 18.103], [6.116, 4.931, 23.83], [8.329, 10.018, 17.838], [4.762, 1.348, 19.945], [1.379, 5.302, 17.849], [2.368, 2.35, 11.892], [7.844, 5.061, 20.208], [1.472, 10.135, 14.386], [3.148, 3.421, 15.38], [6.516, 1.518, 17.049], [1.806, 6.13, 12.531], [8.884, 9.51, 14.319], [4.559, 7.221, 12.888], [9.659, 5.934, 12.816], [3.84, 8.452, 16.456], [5.498, 9.793, 18.101], [0.292, 3.934, 9.259], [1.462, 2.098, 18.496]]}, "structure_after_r2SCAN": {"cell_angstrom": [10.5, 10.5, 29.0], "elements": "O Si O Si O O O O O O Si O Si O O O O Si O Si O O O Si O O Si O O O O Si Si Si O O Si O Si O O O O O O O Si Si Si O Si O Si Si O Si O O O O Si O Si Si O O O O O O Si O O Hf O O Hf Hf Hf Hf O Hf O O Hf O Hf Hf Hf Hf O Hf O O O Hf O O Hf Hf O O O O O O O O O O O Hf Hf O O O O O Hf O Hf Hf O Hf Hf O O O Hf O O O O O O O Hf O O O O O O O Ag Ag O O Ba Ba O O Ag O Ba O Ba Ag", "tags": "01110011101001001010010001100110000011100011000111010000011110111111101121121222211212222111122112211222212212121121222121121112222112111112121111111111111111", "positions_angstrom": [[3.092, 1.121, 7.534], [8.344, 6.906, 12.228], [5.283, 5.99, 9.739], [8.621, 9.181, 10.263], [2.183, 6.984, 5.743], [3.866, 6.94, 7.783], [1.77, 2.154, 9.536], [9.687, 8.584, 9.169], [2.545, 10.455, 11.841], [9.058, 6.115, 8.452], [2.961, 9.693, 10.494], [5.565, 9.463, 7.376], [1.804, 0.98, 8.499], [0.647, 4.061, 11.795], [3.583, 2.873, 5.72], [0.832, 9.074, 6.381], [8.843, 2.626, 10.469], [8.568, 6.41, 6.942], [1.976, 10.032, 9.263], [7.041, 9.083, 7.937], [3.903, 4.361, 8.017], [7.643, 6.116, 10.992], [1.005, 6.893, 8.054], [4.42, 4.039, 6.503], [9.868, 6.897, 6.052], [6.361, 10.299, 11.969], [5.61, 0.608, 10.763], [9.535, 0.22, 5.373], [8.294, 2.97, 8.002], [3.933, 9.311, 13.761], [4.482, 10.129, 10.099], [8.001, 0.454, 5.906], [0.483, 0.132, 6.108], [3.167, 1.306, 5.929], [6.786, 10.088, 5.168], [8.024, 4.979, 6.319], [1.985, 6.687, 10.983], [6.622, 3.938, 9.955], [9.925, 3.944, 15.421], [7.524, 7.674, 7.183], [7.779, 2.079, 5.727], [0.487, 0.898, 7.555], [7.178, 8.965, 9.533], [0.569, 4.697, 14.41], [7.997, 10.326, 7.435], [5.934, 3.531, 6.709], [3.774, 6.914, 6.139], [7.509, 2.678, 9.513], [2.952, 10.568, 13.433], [2.766, 8.081, 10.785], [7.532, 3.424, 6.651], [8.478, 4.52, 15.023], [3.947, 5.738, 8.89], [5.308, 9.598, 5.778], [4.627, 8.132, 5.427], [0.841, 7.464, 6.53], [4.285, 0.281, 5.361], [6.642, 1.296, 9.606], [9.059, 0.172, 10.486], [8.726, 8.384, 11.655], [9.225, 1.417, 11.513], [4.343, 5.45, 5.675], [10.248, 7.107, 9.069], [6.241, 5.259, 10.887], [5.408, 5.499, 12.288], [0.411, 6.654, 10.453], [0.177, 1.305, 12.189], [2.705, 5.631, 9.958], [7.213, 3.761, 12.628], [1.712, 0.873, 5.296], [0.481, 5.222, 12.855], [5.021, 1.935, 11.478], [3.648, 3.84, 21.379], [6.737, 5.852, 17.709], [7.733, 4.084, 17.773], [8.848, 9.087, 23.333], [7.011, 9.055, 17.427], [10.145, 3.836, 22.961], [2.234, 9.088, 21.86], [4.897, 3.836, 22.963], [6.369, 10.836, 21.571], [10.201, 0.706, 14.05], [3.693, 9.134, 19.538], [8.897, 7.335, 21.376], [9.024, 10.88, 19.228], [8.848, 2.089, 23.333], [10.145, 7.335, 22.961], [10.146, 10.835, 22.962], [7.482, 2.086, 21.858], [6.208, 2.122, 13.133], [6.402, 8.776, 15.58], [3.91, 3.839, 19.248], [8.293, 1.354, 12.822], [8.897, 10.835, 21.376], [3.599, 9.089, 23.337], [6.775, 5.053, 14.123], [7.321, 7.133, 13.455], [3.599, 5.593, 23.337], [2.233, 5.589, 21.862], [3.909, 7.118, 19.136], [5.149, 5.253, 18.836], [0.789, 5.586, 23.384], [3.599, 2.089, 23.336], [8.849, 5.588, 23.334], [1.12, 7.338, 21.572], [10.066, 2.333, 15.14], [8.899, 3.836, 21.375], [6.042, 9.085, 23.381], [6.496, 0.777, 14.615], [6.37, 3.836, 21.572], [3.587, 1.518, 13.775], [4.896, 10.835, 22.962], [7.09, 9.554, 13.895], [7.134, 9.516, 19.679], [6.041, 2.086, 23.384], [5.584, 3.411, 14.549], [1.12, 3.836, 21.574], [1.12, 10.838, 21.573], [7.483, 5.586, 21.858], [10.2, 2.046, 19.018], [2.232, 2.087, 21.862], [9.317, 7.149, 19.348], [2.802, 7.195, 17.576], [7.482, 9.087, 21.858], [5.128, 10.553, 19.651], [5.615, 7.639, 18.127], [3.261, 3.32, 17.462], [3.648, 10.837, 21.378], [4.896, 7.335, 22.962], [6.369, 7.336, 21.571], [3.648, 7.339, 21.377], [10.31, 5.477, 19.326], [9.953, 9.069, 19.35], [0.791, 9.086, 23.385], [7.764, 2.042, 19.775], [5.985, 5.636, 15.914], [9.08, 3.823, 19.163], [-0.122, 4.2, 16.951], [2.718, 5.48, 19.795], [0.791, 2.085, 23.385], [8.217, 7.343, 17.652], [6.041, 5.585, 23.383], [8.256, 10.642, 17.431], [4.725, 1.992, 19.51], [1.28, 5.774, 17.374], [2.485, 2.575, 11.776], [7.761, 5.729, 19.762], [1.552, 10.448, 14.321], [3.14, 3.802, 14.973], [6.434, 2.141, 16.81], [1.806, 6.241, 12.537], [8.979, 9.702, 14.347], [4.622, 7.492, 12.832], [9.643, 6.13, 12.758], [3.647, 9.134, 16.28], [5.436, 10.407, 17.714], [0.297, 3.966, 9.314], [1.467, 2.569, 18.137]]}, "run_times": ["melt and quench of 2 cells with the learned potential PET-MAD, 64 runs (158 atoms): 1,926 to 5,491 s each on 4 vCPUs (AMD EPYC, Intel Xeon).", "r²SCAN relaxation, 122 runs (158 atoms): 113 to 1,238 s each on 16 vCPUs (AMD EPYC, Intel Xeon).", "HSE06 single point, 3 runs (158 atoms): 436 to 869 s each on 16 vCPUs (AMD EPYC, Intel Xeon)."]}